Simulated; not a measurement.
{"formula": "La2NiGa4Sn2", "space_group": "I4/mmm", "property": "Bader charges", "method": {"name": "r²SCAN, with Bader's analysis of the density", "program": "our DFT code", "known_error": "In our tests on over 100 crystals, our DFT code's and VASP's mean charges of an element differed by 0.01 e in the median, and by about 0.3 e at most, in perchlorates, where our DFT code's match a calculation with all the electrons."}, "notes": ["A Bader charge is not an oxidation state: in a salt it's usually smaller, and in an alloy it also counts how the atoms share the space.", "Our own script averages the atoms' charges, and gives any maximum of the density on a bond between two like atoms of a non-metal or metalloid to those atoms.", "Electrons between the atoms, as in an electride, count as an atom's unless the density has a maximum there.", "The values leave out spin–orbit coupling.", "The remaining notes are on the crystal's structure and ground state.", "r²SCAN puts grey tin, the reference for Sn, about 0.1 eV per atom too far below white tin, the metal (against the real difference in Mehl et al., arXiv:2010.07168). So a metal's formation energy can be about 0.1 eV too high for each Sn atom, as our fit to measured intermetallics also finds, with a wide scatter. That changes its energy above the hull only where elemental Sn is a competing phase."], "structure": {"cell": {"a": 6.523, "c": 9.164}, "sites": [["La", "4d", 0, 0.5, 0.25], ["Ni", "2a", 0, 0, 0], ["Ga", "8h", 0.2715, 0.2715, 0], ["Sn", "4e", 0, 0, 0.2813]], "relaxed_in": "r²SCAN", "starting_structure": "a calculated one from the Alexandria database"}, "values": {"mean_charges_e": {"La": 1.32, "Ni": -0.35, "Ga": -0.34, "Sn": -0.47}, "mean_basin_volumes_Å3": {"La": 22.7, "Ni": 15.3, "Ga": 20.7, "Sn": 25.7}}, "ground_state": {"method": "r²SCAN", "program": "our DFT code", "energy_above_hull_meV_per_atom": 131, "magnetic_order": "none"}, "run_times": {"this_property": ["Our DFT code, r²SCAN single point with Bader charges (9 atoms, 8×8×8 k-mesh): 17 s on 4 vCPUs (AMD EPYC)."]}}